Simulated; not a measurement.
{"formula": "C7H7NO5S", "space_group": "P-1", "property": "Bader charges", "method": {"name": "r²SCAN+rVV10, with Bader's analysis of the density", "program": "our DFT code", "known_error": "In our tests on over 100 crystals, our DFT code's and VASP's mean charges of an element differed by 0.01 e in the median, and by about 0.3 e at most, in perchlorates, where our DFT code's match a calculation with all the electrons."}, "notes": ["Sites are numbered by element in the order of the structure's list, and are given only where an element's atoms differ by 0.05 e or more.", "A Bader charge is not an oxidation state: in a salt it's usually smaller, and in an alloy it also counts how the atoms share the space.", "Our own script averages the atoms' charges, and gives any maximum of the density on a bond between two like atoms of a non-metal or metalloid to those atoms.", "The remaining notes are on the crystal's structure and ground state.", "In a crystal of molecules, the gap in r²SCAN+rVV10 was typically 35 to 45% narrower than by G₀W₀ in our tests."], "structure": {"cell": {"a": 6.391, "b": 8.002, "c": 9.17, "alpha": 77.97, "beta": 72.13, "gamma": 70.62}, "sites": [["C", "2i", 0.1616, 0.2588, 0.2287], ["C", "2i", 0.1861, 0.1333, 0.1366], ["C", "2i", 0.2022, 0.4225, 0.1675], ["C", "2i", 0.2565, 0.1771, 0.9781], ["C", "2i", 0.2692, 0.4617, 0.0079], ["C", "2i", 0.2991, 0.3389, 0.9113], ["C", "2i", 0.3172, 0.799, 0.5756], ["H", "2i", 0.1562, 0.0057, 0.1864], ["H", "2i", 0.1795, 0.5179, 0.2433], ["H", "2i", 0.2614, 0.9422, 0.543], ["H", "2i", 0.2975, 0.5903, 0.9596], ["H", "2i", 0.2895, 0.7684, 0.7004], ["H", "2i", 0.3509, 0.3669, 0.7872], ["H", "2i", 0.4967, 0.742, 0.5174], ["O", "2i", 0.1029, 0.2127, 0.3886], ["O", "2i", 0.1517, 0.7633, 0.3578], ["O", "2i", 0.2205, 0.5102, 0.562], ["O", "2i", 0.2491, 0.9036, 0.938], ["O", "2i", 0.3565, 0.0838, 0.7382], ["N", "2i", 0.2887, 0.046, 0.8776], ["S", "2i", 0.1579, 0.6988, 0.5147]], "relaxed_in": "r²SCAN+rVV10", "starting_structure": "a measured one from the Crystallography Open Database"}, "values": {"mean_charges_e": {"C": 0.07, "H": 0.13, "O": -0.99, "N": 0.37, "S": 3.19}, "charges_of_unlike_sites_e": {"C1": 0.43, "C2": 0.03, "C3": 0.0, "C4": 0.22, "C5": 0.0, "C6": 0.02, "C7": -0.2, "H1": 0.17, "H2": 0.14, "H3": 0.13, "H4": 0.09, "H5": 0.1, "H6": 0.14, "H7": 0.15, "O1": -1.24, "O2": -1.37, "O3": -1.38, "O4": -0.5, "O5": -0.48}, "mean_basin_volumes_Å3": {"C": 10.2, "H": 5.7, "O": 16.7, "N": 7.1, "S": 5.6}}, "ground_state": {"method": "r²SCAN+rVV10", "program": "our DFT code", "energy_above_hull_meV_per_atom": 394, "magnetic_order": "none"}, "run_times": {"this_property": ["Our DFT code, r²SCAN+rVV10 single point with Bader charges (42 atoms, 96 k-points): 27 s on 16 vCPUs (AMD EPYC)."]}}